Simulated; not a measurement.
{"material": "amorphous Si₄₂Al₄₀Zr₁₈ oxide", "nominal_atomic_percent": {"Al": 14.29, "O": 64.29, "Si": 15.0, "Zr": 6.43}, "how_its_cells_were_made": "The learned potential PET-MAD-S 1.6 cooled 6 melts of about 98 atoms (starting temperature 3800 to 4300 K) at 83 to 95 K/ps, with its pressure corrected to DFT's, to 45% of their starting temperature, and then to 300 K in a few ps. VASP, in r²SCAN+rVV10 without spin, then relaxed each glass's atoms and volume at 0 K. Springs kept the hot anions from pairing. So fast a quench leaves more disorder than a real glass has, and the composition may really crystallise or unmix.", "cells": 6, "density": {"method": "The volume that VASP's r²SCAN+rVV10 gave after the learned potential's quench.", "known_error": "It was 4% from the measured density (root mean square) in 45 oxide glasses and dense films.", "g_per_cm3": 3.04}, "thermal_conductivity": {"method": "Calculated by the harmonic theory of Allen and Feldman, in r²SCAN+rVV10 without spin, by our plane-wave PAW DFT code. That relaxed each cell's atoms again at its volume, to 0.003 eV/Å, and found its force constants by perturbation theory, at 500 eV and Γ. They were interpolated to 4×4×4 wavevectors, with the long-ranged forces of the Born charges. A mode's diffusivity sums its couplings to the others by the heat flux, and we gave that sum's delta function a Gaussian's standard deviation of 1.4 to 1.5 meV, which is four spacings of the lower half of the modes. The modes have Bose–Einstein statistics, and the structure is frozen at every temperature. Anharmonicity, the long free paths of sound waves, any electrons' heat and a film's interfaces are left out.", "known_error": "It usually reads low, and it failed its check on films. For about 55 bulk oxide glasses at room temperature, it gave a median 0.8 of the measured value, and 0.65 to 1.1 for eight in ten. About a quarter of those were measured as diffusivities, which we multiplied by our own heat capacities. For 19 oxide and nitride films the median was 0.8 too, but that range was 0.5 to 1.6, and it predicted the changes between one laboratory's films no better than assuming none. In–Zn and In–Ga–Zn oxides read 0.45 to 0.75, and no oxide of Hf or Zr could be checked. Other temperatures are nearly unchecked, and the cold values can be much lower still, as Si₃N₄'s was at 100 K.", "numerical_tests": "In tests on three to fourteen oxide cells each, other k-points, a higher cutoff or HSE06 moved the value at 300 K by under 2%. Twice the atoms moved Al₂O₃'s by 2%, and SiO₂'s by −1 ± 8%. VASP's force constants, with our own sum, agreed within 3% in two cells.", "at_300_k_w_per_m_k": 0.885, "its_standard_error_over_the_cells": 0.02, "by_cell_at_300_k_w_per_m_k": {"1": 0.893, "2": 0.875, "3": 0.893, "4": 0.815, "5": 0.883, "6": 0.954}, "thermal_diffusivity_at_300_k_mm2_per_s": 0.44, "by_temperature_w_per_m_k": {"100 K": 0.416, "150 K": 0.594, "200 K": 0.722, "250 K": 0.816, "300 K": 0.885, "400 K": 0.979, "500 K": 1.03, "600 K": 1.07}}, "minimum_thermal_conductivity": {"method": "Cahill and Pohl's formula, for comparison, with the speeds of sound from Voigt's averages of VASP's r²SCAN+rVV10 elastic constants. For those a learned potential proposed how the ions follow a strain.", "known_error": "For about 75 oxides and nitrides, the value at 300 K was a median 1.0 times the measured one, and 0.7 to 1.6 for eight in ten. Such cells' Young's moduli average about a fifth under the measured ones, so the speeds are probably a tenth low.", "longitudinal_and_transverse_speeds_km_per_s": [6.25, 3.49], "at_300_k_w_per_m_k": 1.1, "at_high_temperature_w_per_m_k": 1.3}, "thermodynamics": {"method": "Our harmonic sums over the same r²SCAN+rVV10 modes of our DFT code, at constant volume.", "known_error": "They weren't checked against measurements. They leave out anharmonicity, expansion, the glass transition and the configurational entropy.", "heat_capacity_j_per_g_k": {"100 K": 0.23, "150 K": 0.37, "200 K": 0.487, "250 K": 0.583, "300 K": 0.66, "400 K": 0.772, "500 K": 0.844, "600 K": 0.891}, "vibrational_entropy_at_300_k_j_per_k_and_mole_of_atoms": 14.9, "zero_point_energy_mev_per_atom": 92.7}, "vibrations": {"method": "Our sums over the same harmonic r²SCAN+rVV10 modes and Allen–Feldman diffusivities of our DFT code, with the cells pooled. A participation ratio is 1 where all atoms share a mode's energy equally.", "known_error": "They weren't checked against measurements. In four cells of various glasses, VASP's wavenumbers agreed within about 5 cm⁻¹ (root mean square). So small a cell describes the lowest band poorly, and overstates a localised mode's participation ratio.", "columns": ["per cent of the modes", "their mean diffusivity in mm²/s", "per cent of the conductivity at 300 K", "their mean participation ratio at Γ", "per cent of the infrared intensity at Γ, by the Born charges of every cell"], "by_wavenumber_per_cm": {"0 to 100": [4.9, 0.874, 15.0, 0.35, 0.3], "100 to 200": [13.2, 0.594, 26.7, 0.43, 1.7], "200 to 300": [14.4, 0.481, 21.9, 0.45, 4.2], "300 to 400": [13.4, 0.38, 14.3, 0.46, 7.6], "400 to 500": [11.5, 0.324, 9.1, 0.42, 10.6], "500 to 600": [8.8, 0.276, 5.1, 0.34, 10.0], "600 to 700": [7.6, 0.267, 3.4, 0.31, 10.9], "700 to 800": [6.7, 0.224, 2.0, 0.24, 11.0], "800 to 900": [5.0, 0.186, 1.0, 0.15, 11.0], "900 to 1000": [5.2, 0.155, 0.6, 0.12, 10.6], "1000 to 1100": [5.2, 0.179, 0.5, 0.11, 12.3], "1100 to 1200": [3.6, 0.216, 0.3, 0.09, 8.9], "1200 to 1300": [0.4, 0.134, 0.0, 0.05, 1.1]}}, "dielectric_response": {"method": "Perturbation theory in r²SCAN+rVV10 by our DFT code, on a shifted 2×2×2 mesh, with the ions' part from the harmonic modes at Γ. One soft mode can dominate that part in a cell, so these are medians over every cell.", "known_error": "These weren't themselves checked against measurements. In 356 oxide cells both constants were a median 2% above those of a method in VASP, whose static constant erred by about 25% against measured oxides. That one was 1.6 to 1.8 times too high for five of nine films with much La or Zr, and only 0.4 to 0.6 of the four highest measured constants, those of Nb₂O₅, SrTa₂O₆, LaLuO₃ and a bismuth borate.", "electronic_dielectric_constant": 2.76, "static_dielectric_constant": 7.37, "mean_born_charges_e": {"Al": 2.79, "O": -1.83, "Si": 3.28, "Zr": 4.49}}, "run_times": ["r²SCAN+rVV10 relaxation, perturbation theory with a field and Allen–Feldman sums in our DFT code, 6 runs (98 to 101 atoms): 344 to 409 s each on 16 vCPUs (AMD EPYC)."]}